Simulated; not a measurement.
{"formula": "Sb2Te2O7", "space_group": "C2/m", "property": "Bader charges", "method": {"name": "r²SCAN+rVV10, with Bader's analysis of the density", "program": "our DFT code", "known_error": "In our tests on over 100 crystals, our DFT code's and VASP's mean charges of an element differed by 0.01 e in the median, and by about 0.3 e at most, in perchlorates, where our DFT code's match a calculation with all the electrons."}, "notes": ["A Bader charge is not an oxidation state: in a salt it's usually smaller, and in an alloy it also counts how the atoms share the space.", "Our own script averages the atoms' charges, and gives any maximum of the density on a bond between two like atoms of a non-metal or metalloid to those atoms.", "The values leave out spin–orbit coupling.", "The remaining notes are on the crystal's structure and ground state.", "The gap in r²SCAN+rVV10 is typically 20 to 30% too narrow, by our tests."], "values": {"mean_charges_e": {"Sb": 1.99, "Te": 2.42, "O": -1.26}, "mean_basin_volumes_Å3": {"Sb": 19.6, "Te": 17.1, "O": 14.5}}, "structure": {"cell": {"a": 8.134, "b": 7.549, "c": 5.798, "beta": 100.29}, "sites": [["Sb", "4g", 0, 0.2847, 0], ["Te", "4i", 0.2443, 0, 0.5604], ["O", "2c", 0, 0, 0.5], ["O", "4i", 0.4768, 0, 0.2106], ["O", "8j", 0.2476, 0.1914, 0.7713]], "relaxed_in": "r²SCAN+rVV10", "starting_structure": "a calculated one from the Alexandria database"}, "ground_state": {"method": "r²SCAN+rVV10", "program": "our DFT code", "energy_above_hull_meV_per_atom": 124, "magnetic_order": "none"}, "run_times": {"this_property": ["Our DFT code, r²SCAN+rVV10 single point with Bader charges (11 atoms, 240 k-points): 8 s on 16 vCPUs (AMD EPYC)."]}}